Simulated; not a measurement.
{"fragment": "W((CH3)3CN)", "formula": "WC4H9N", "face": "W(110)", "about": "Part of a network of reactions for the thermal atomic layer deposition of W on itself. The slab was cut from the crystal at rev-vdW-DF2's lattice (a = 3.172 Å), and is 6.7 Å thick, with its lowest 50% of atoms held. In rev-vdW-DF2's tests of this slab with Cl, CO and an adatom, a finer k-mesh than the energies' moved an energy of adsorption by up to 0.04 eV (2.1%), a wider cell (where the site was the same) by 0.010 eV (0.5%), and more held layers by 0.02 eV (0.8%), where the percentages are of those energies' mean size.", "method": "Plane-wave PAW DFT. rev-vdW-DF2 made the structures and vibrations, from starts that learned potentials proposed, and r²SCAN+rVV10, optB88-vdW and RPBE are single points on those structures. optB88-vdW is close kin to rev-vdW-DF2, so their agreement shows little, and RPBE has no dispersion, so it binds large fragments too weakly. A star marks what is adsorbed. Each fragment is alone in its cell on a clean face, where a film that grows is crowded and rough. Energies are electronic, with no zero-point energy unless they say so. The slab is W64, with its lowest 32 atoms held, in a cell of 1.14 nm² by 25 Å, with a dipole correction. Its k-mesh is 3×3 for structures and 3×3 for energies, which are extrapolated from a Gaussian smearing of 0.2 eV. Each energy had a search for lower electronic states. rev-vdW-DF2's also tested for a magnet, and the other methods have spin only where it found one. Free molecules and solids were relaxed in rev-vdW-DF2 too, in cells and meshes of their own, and each method has one cutoff for them and the slab. Atoms count as bonded within 1.22 times the sum of their covalent radii plus 0.1 Å, and hollows of different stacking aren't told apart. Wavenumbers are with the slab held still, so by the reduced mass the stretch of a bond to one of its atoms is too low, by up to about half where that atom is much the lighter.", "search": "The learned potential PET-MAD relaxed 112 starts, which were made by docking it at random sites. It then tried 96 changes to the lowest. Another learned potential relaxed 144 more starts. DFT relaxed 6 of the proposed structures.", "known_errors": ["Against 9 binding energies of H, O and small molecules on Ru, Rh and Ir, derived from measurements, the mean absolute error was 0.33 eV (29% of the mean size) in rev-vdW-DF2, 0.49 (43%) in r²SCAN+rVV10, 0.33 (29%) in optB88-vdW and 0.29 (25%) in RPBE. In rev-vdW-DF2, all of them were too strong. RPBE's error is mostly that of NH₃ and two alkanes, which it binds too weakly or not at all. In rev-vdW-DF2, 7 differences between them of over 0.2 eV (0.61 on average) were 25% off, and 100% had the right sign. So rev-vdW-DF2 missed our pass mark (0.2 eV and 25%, with differences under 50% off and 85% right in sign). Trends between faces are barely tested. No measured case had a halogen, a precursor or a large ligand, or was on Mo or a compound.", "In all 26 whole reactions that were checked against tabulated enthalpies (of metal halides, carbonyls and RuO₄), all four methods put the way from the gaseous precursor to the film too far uphill, by a mean 1.6 to 1.9 eV a molecule (47% to 57% of the mean size). Their spread doesn't show this error, and how it's shared among the steps is unknown.", "A random 75 early fragments were searched again, about three times as hard and from another seed. In rev-vdW-DF2 that found a state over 0.1 eV lower (3% of a mean formation energy) in 6 of them, by at most 0.8 eV. The larger ones among them had had about 50 to 65 starts on PET-MAD, where later ones have 112."], "first_starts_that_became_something_else_on_PET-MAD": {"W* + (CH3)3CN*": 6}, "formation_energy_eV": {"reaction": "W(solid) + 4 CH4(g) + NH3(g) → W((CH3)3CN)* + 5 H2(g)", "rev-vdW-DF2": 2.02, "r²SCAN+rVV10": 2.23, "optB88-vdW": 1.9, "RPBE": 3.91, "range": "2.01 eV, 80% of their mean size (0.33 eV without RPBE)", "signs": "agree"}, "in_rev-vdW-DF2": {"bonded": "W to 4 W; N to 3 W", "bonds_to_the_slab_Å": {"W1–W(s)": [2.45, 2.45, 2.75, 2.84], "N15–W(s)": [2.08, 2.14, 2.15]}, "own_bonds_Å": {"C2–C6": 1.53, "C6–C7": 1.53, "C6–C11": 1.54, "C6–N15": 1.5}, "bader_charge_e": -1.08, "bader_charges_e": {"W1": -0.09, "C2": 0.01, "C6": 0.34, "C7": 0.01, "C11": -0.04, "N15": -1.26}, "work_function_eV": {"clean": 5.02, "with_it": 3.99}, "d_band_centre_of_the_bonded_atoms_when_clean_eV": 0.0, "largest_move_of_a_slab_atom_Å": 0.2, "wavenumbers_cm-1": "60 62 87 103 120 186 213 220 251 267 302 325 373 388 490 503 546 765 880 890 904 940 987 1014 1138 1189 1208 1286 1340 1362 1401 1414 1425 1428 1435 1455 2786 2853 2913 2917 2982 2982 2990 2995 3001", "poses_and_their_eV_above_it_on_the_structures_mesh": [["W to 4 W; N to 3 W", 0.0], ["W to 4 W; N to 1 W", 0.68], ["W to 4 W; N to 3 W", 0.74], ["W to 3 W; N to 1 W", 0.97]], "structure_Å": "W1 0.00 0.00 1.84; C2 -3.08 3.14 3.40; H3 -3.68 3.97 2.98; H4 -3.55 2.19 3.08; H5 -3.11 3.20 4.49; C6 -1.63 3.23 2.90; C7 -1.02 4.56 3.34; H8 0.04 4.64 3.02; H9 -1.06 4.66 4.44; H10 -1.57 5.41 2.89; C11 -0.82 2.09 3.54; H12 -1.37 1.13 3.41; H13 0.20 2.05 3.09; H14 -0.70 2.24 4.62; N15 -1.60 3.12 1.41; W(s) -1.87 1.37 0.19; W(s) -1.03 -1.26 0.00; W(s) 0.90 1.35 -0.01; W(s) 1.73 -1.25 0.10; W(s) -2.91 3.98 0.04; W(s) -0.12 3.92 0.08"}, "notes_on_the_results": {"doubts": ["It has a ligand that touches its W only by another atom than the usual N, which is 3.53 Å away.", "It is 0.68 eV higher in rev-vdW-DF2 in the lowest pose found with no bond past the usual limit."]}, "run_times": ["a search for a fragment's poses with the learned potential PET-MAD (79 atoms): 676 s on 16 vCPUs (Intel Xeon).", "relaxations with a learned potential, and not DFT (79 atoms): 16 s on one shared H100.", "rev-vdW-DF2 relaxation of a slab, 7 runs (64 to 79 atoms): 78 to 2,858 s each on 16 vCPUs (AMD EPYC, Intel Xeon).", "rev-vdW-DF2 single point on a slab, with a search for lower electronic states, 3 runs (64 to 79 atoms): 122 to 929 s each on 16 vCPUs (AMD EPYC, Intel Xeon).", "r²SCAN+rVV10 single point on a slab, with a search for lower electronic states, 2 runs (64 to 79 atoms): 151 to 192 s each on 16 vCPUs (AMD EPYC).", "optB88-vdW single point on a slab, with a search for lower electronic states, 2 runs (64 to 79 atoms): 45 to 80 s each on 16 vCPUs (AMD EPYC, Intel Xeon).", "RPBE single point on a slab, with a search for lower electronic states, 2 runs (64 to 79 atoms): 29 to 139 s each on 16 vCPUs (AMD EPYC, Intel Xeon).", "rev-vdW-DF2 force constants of an adsorbate by finite differences in the DFT code, 3 runs (79 atoms): 995 to 1,314 s each on 16 vCPUs (AMD EPYC)."]}